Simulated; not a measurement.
{"series": "β-Hydride elimination from OEt in Ge(OEt)Z3, in the gas", "what_changes": "the ligand Z, which stays", "about": "These values are gathered from the members' own records, and the series may have further members that aren't given here. A pair of members is compared in the methods that have both. The methods disagree on it if two put it in opposite orders, each by more than any stated margin, and it's otherwise too close to tell if one is within that margin. Signs are counted likewise. A percentage is null where the mean size is within the margin. Agreement between methods doesn't show that they're right.", "quantities": [{"quantity": "the reaction's enthalpy at 298 K, in kJ/mol", "methods_and_checks": ["Single points, in Gaussian bases, on PBE0-D3(BJ) structures, with shared vibrational and spin–orbit terms. CCSD(T) is in a triple-zeta basis, with MP2's correction to quadruple zeta. A member may never have been made. The check that follows covers only the members that are marked as within it. On 16 measured enthalpies of reductive elimination (of H2, CH4, SiH4 or a halogen, mostly from groups 13 and 14), ωB97M-V is off by a mean of 11 kJ/mol (3.7%), and passes the marks that were set beforehand."], "members": [{"member": "GeH3(OEt) (Z = H)", "ωB97M-V": 78.6, "PBE0-D3(BJ)": 83.3, "r²SCAN-D4": 79.9, "ωB97M(2)": 80.7, "CCSD(T)": 80.5}, {"member": "GeMe3(OEt) (Z = Me)", "ωB97M-V": 104.2, "PBE0-D3(BJ)": 107.4, "r²SCAN-D4": 105.7, "ωB97M(2)": 105.6, "CCSD(T)": 106.2}, {"member": "GeCl3(OEt) (Z = Cl)", "ωB97M-V": 98.3, "PBE0-D3(BJ)": 102.3, "r²SCAN-D4": 102.5, "ωB97M(2)": 102.9, "CCSD(T)": 102.9}, {"member": "Ge(OEt)4 (Z = OEt, ethoxo)", "ωB97M-V": 108.1, "PBE0-D3(BJ)": 110.6, "r²SCAN-D4": 110.1, "ωB97M(2)": 109.3, "CCSD(T)": 111.5}], "agreement": {"margin": 4.0, "all methods": {"on_each_member's_sign": {"agree": 4, "disagree": 0}, "on_each_pair's_order": {"agree": 4, "disagree": 0, "too_close_to_tell": 2}}, "PBE0-D3(BJ) against ωB97M-V": {"on_each_member's_sign": {"agree": 4, "disagree": 0}, "on_each_pair's_order": {"agree": 5, "disagree": 0, "too_close_to_tell": 1}, "mean_difference": 3.6, "mean_absolute_difference_as_percent_of_the_mean_size": 3.7, "mean_absolute_difference_in_changes_between_members_as_percent_of_their_mean_size": 7.8}, "r²SCAN-D4 against ωB97M-V": {"on_each_member's_sign": {"agree": 4, "disagree": 0}, "on_each_pair's_order": {"agree": 4, "disagree": 0, "too_close_to_tell": 2}, "mean_difference": 2.25, "mean_absolute_difference_as_percent_of_the_mean_size": 2.3, "mean_absolute_difference_in_changes_between_members_as_percent_of_their_mean_size": 9.7}, "ωB97M(2) against ωB97M-V": {"on_each_member's_sign": {"agree": 4, "disagree": 0}, "on_each_pair's_order": {"agree": 4, "disagree": 0, "too_close_to_tell": 2}, "mean_difference": 2.33, "mean_absolute_difference_as_percent_of_the_mean_size": 2.4, "mean_absolute_difference_in_changes_between_members_as_percent_of_their_mean_size": 11.5}, "CCSD(T) against ωB97M-V": {"on_each_member's_sign": {"agree": 4, "disagree": 0}, "on_each_pair's_order": {"agree": 4, "disagree": 0, "too_close_to_tell": 2}, "mean_difference": 2.98, "mean_absolute_difference_as_percent_of_the_mean_size": 3.1, "mean_absolute_difference_in_changes_between_members_as_percent_of_their_mean_size": 10.1}}}, {"quantity": "the saddle point's enthalpy over the separate reactants at 298 K, in kJ/mol", "methods_and_checks": ["Single points, in Gaussian bases, on PBE0-D3(BJ) structures, with shared vibrational and spin–orbit terms. CCSD(T) is in a triple-zeta basis, with MP2's correction to quadruple zeta. A member may never have been made. The check that follows covers only the members that are marked as within it. A check on 9 measured activation energies (of β-hydride elimination from alkyls of B, Al and Ga, and of the decay of SiH4, Si2H6 and GeH4) missed its marks, as only 5 gave a saddle in PBE0. With ωB97M-V added for such saddles, 9 of the same cases give one, and ωB97M-V is off by a mean of 10 kJ/mol (6.3%), and most on Si2H6, whose saddle lies under its products. Its changes between like molecules are 83% off, and too few are clear for a verdict."], "members": [{"member": "GeH3(OEt) (Z = H)", "ωB97M-V": 265.6, "PBE0-D3(BJ)": 254.7, "r²SCAN-D4": 250.7, "ωB97M(2)": 272.4, "CCSD(T)": 273.5}, {"member": "GeMe3(OEt) (Z = Me)", "ωB97M-V": 254.9, "PBE0-D3(BJ)": 245.0, "r²SCAN-D4": 238.6, "ωB97M(2)": 260.1, "CCSD(T)": 262.0}, {"member": "GeCl3(OEt) (Z = Cl)", "ωB97M-V": 275.0, "PBE0-D3(BJ)": 265.3, "r²SCAN-D4": 256.0, "ωB97M(2)": 283.2, "CCSD(T)": 286.7}, {"member": "Ge(OEt)4 (Z = OEt, ethoxo)", "ωB97M-V": 254.7, "PBE0-D3(BJ)": 244.6, "r²SCAN-D4": 231.0, "ωB97M(2)": 257.8, "CCSD(T)": 261.6}], "agreement": {"margin": 4.0, "all methods": {"on_each_member's_sign": {"agree": 4, "disagree": 0}, "on_each_pair's_order": {"agree": 5, "disagree": 0, "too_close_to_tell": 1}}, "PBE0-D3(BJ) against ωB97M-V": {"on_each_member's_sign": {"agree": 4, "disagree": 0}, "on_each_pair's_order": {"agree": 5, "disagree": 0, "too_close_to_tell": 1}, "mean_difference": -10.2, "mean_absolute_difference_as_percent_of_the_mean_size": 3.9, "mean_absolute_difference_in_changes_between_members_as_percent_of_their_mean_size": 5.3}, "r²SCAN-D4 against ωB97M-V": {"on_each_member's_sign": {"agree": 4, "disagree": 0}, "on_each_pair's_order": {"agree": 5, "disagree": 0, "too_close_to_tell": 1}, "mean_difference": -18.5, "mean_absolute_difference_as_percent_of_the_mean_size": 7.0, "mean_absolute_difference_in_changes_between_members_as_percent_of_their_mean_size": 40.6}, "ωB97M(2) against ωB97M-V": {"on_each_member's_sign": {"agree": 4, "disagree": 0}, "on_each_pair's_order": {"agree": 5, "disagree": 0, "too_close_to_tell": 1}, "mean_difference": 5.82, "mean_absolute_difference_as_percent_of_the_mean_size": 2.2, "mean_absolute_difference_in_changes_between_members_as_percent_of_their_mean_size": 23.6}, "CCSD(T) against ωB97M-V": {"on_each_member's_sign": {"agree": 4, "disagree": 0}, "on_each_pair's_order": {"agree": 5, "disagree": 0, "too_close_to_tell": 1}, "mean_difference": 8.4, "mean_absolute_difference_as_percent_of_the_mean_size": 3.2, "mean_absolute_difference_in_changes_between_members_as_percent_of_their_mean_size": 21.2}}}]}